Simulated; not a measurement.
{"formula": "Sr2ZnPN", "space_group": "P2_1/m", "property": "electric field gradients and quadrupole couplings", "method": {"name": "r²SCAN", "program": "dft", "known_error": "In our tests on 74 crystals, 83 quadrupole couplings of various elements lay typically 10% from the measured ones, and within 25% four times in five, though small ones can be far off."}, "notes": ["The gradients are for atoms at rest. Vzz is the tensor's principal value of largest size. A coupling is the size of eQVzz/h, for the isotope's tabulated quadrupole moment Q (Stone, IAEA, INDC(NDS)-0833, 2021). A site's number counts its element's sites in the structure's order.", "The remaining notes are on the crystal's structure and ground state.", "The gap in r²SCAN is typically 20 to 30% too narrow, by our tests."], "caution": "Some of these results are doubtful; see the notes after them.", "structure": {"cell": {"a": 6.794, "b": 3.947, "c": 8.505, "beta": 108}, "sites": [["Sr", "2e", 0.1826, 0.25, 0.3794], ["Sr", "2e", 0.2042, 0.25, 0.966], ["Zn", "2e", 0.5281, 0.25, 0.7475], ["P", "2e", 0.6753, 0.25, 0.3003], ["N", "2e", 0.824, 0.25, 0.8264]], "relaxed_in": "r²SCAN", "starting_structure": "a calculated one from the Alexandria database"}, "values": {"sites": {"Sr1": {"Vzz_1e21_V_per_m2": 7.64, "asymmetry": 0.34, "isotope": "87Sr", "quadrupole_coupling_size_MHz": 56.3, "highest_NQR_line_MHz": 9.3}, "Sr2": {"Vzz_1e21_V_per_m2": 0.4, "asymmetry": 0.82, "isotope": "87Sr", "quadrupole_coupling_size_MHz": 2.95, "highest_NQR_line_MHz": 0.464}, "Zn": {"Vzz_1e21_V_per_m2": 15.5, "asymmetry": 0.54, "isotope": "67Zn", "quadrupole_coupling_size_MHz": 45.8, "highest_NQR_line_MHz": 13.1}, "P": {"Vzz_1e21_V_per_m2": 1.33, "asymmetry": 0.74}, "N": {"Vzz_1e21_V_per_m2": -2.52, "asymmetry": 0.97, "Vzz_axis": "along b", "isotope": "14N", "quadrupole_coupling_size_MHz": 1.25, "highest_NQR_line_MHz": 1.24}}}, "ground_state": {"method": "r²SCAN", "program": "dft", "energy_above_hull_meV_per_atom": 0, "magnetic_order": "none"}, "notes_on_the_results": {"notes": ["By Löwdin's projections, N's p orbital along the axis of Vzz holds 1.51 electrons, and the two across it 1.44 each on average. These counts move charge from anions to cations, so they compare only between sites with like neighbours, and to about 0.03 electron. In our tests an imbalance of under 0.2 electron followed the gradient poorly.", "Where the asymmetry is near 1, Vzz's sign and axis say little."]}, "run_times": {"this_property": ["r²SCAN single point with electric field gradients (10 atoms, 168 k-points): 13 s on 4 vCPUs (AMD EPYC).", "r²SCAN single point (10 atoms, 168 k-points): 18 s on 4 vCPUs (AMD EPYC).", "Together these used 2.1 vCPU-minutes."]}}